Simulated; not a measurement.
{"formula": "K2PaCl6", "space_group": "C2/m", "property": "refractive index and optical absorption", "method": {"name": "r²SCAN+rVV10 by independent particles, moved to HSE06's gap, without excitons, local fields, phonons or spin–orbit coupling", "program": "dft", "known_error": "We have no test on magnets, and in our tests on 54 other crystals with direct gaps over 1.2 eV, it missed the refractive index measured below the gap by 3% on average."}, "notes": ["Spin–orbit coupling, which is left out, splits a partly filled f shell, and may change the gap and this spectrum markedly.", "The onsets share the error of HSE06's gap. We have no test on such magnets, and in our tests on four magnetic dioxides of actinides HSE06 missed the measured gap by 0.3 eV on average.", "Coordinates of k are in the reciprocal axes of the conventional cell.", "The remaining notes are on the crystal's structure and ground state.", "Few compounds of Pa have been made, so a missing competing phase is likelier than usual.", "A partly filled 5f shell has several states in r²SCAN, and a calculation can end in one that is up to 0.1 eV per atom above the lowest, with another gap and another ranking of the magnetic orders.", "r²SCAN puts the filled 5f levels of protactinium too high and the empty ones too low, so the real gap may be much wider than r²SCAN's, as it was by 1.5 to 2 eV in our tests of three dioxides.", "With spin–orbit coupling a gap in r²SCAN+rVV10 is usually too narrow, so it needn't be nearer the real one than the gap without.", "r²SCAN+rVV10 can choose the wrong magnetic order, or give one to a crystal that really has none."], "caution": "Some of these results are doubtful; see the notes after them.", "values": {"refractive_index_at_long_wavelengths": 1.65, "electronic_permittivity": 2.73, "refractive_index_at_589_nm": 1.67, "birefringence_at_long_wavelengths": 0.009, "birefringence_at_589_nm": 0.009, "abbe_number": 47, "onset_of_direct_absorption_at_1_per_μm_eV": 4.69, "onset_above_band_gap_eV": 1.28, "onset_of_direct_absorption_at_10_per_μm_eV": 4.86, "direct_absorption_at_589_nm_per_μm": 0, "efficiency_of_an_ideal_solar_cell_0.5_μm_thick_by_direct_absorption_percent": 0.1}, "structure": {"cell": {"a": 12.499, "b": 7.182, "c": 7.415, "beta": 125.32}, "sites": [["K", "4i", 0.2401, 0, 0.7251], ["Pa", "2a", 0, 0, 0], ["Cl", "4i", 0.2504, 0, 0.1542], ["Cl", "8j", 0.0498, 0.2545, 0.2964]], "relaxed_in": "r²SCAN+rVV10", "starting_structure": "a guess, made by putting other elements into another crystal's structure, and relaxing or resizing it with learned potentials"}, "ground_state": {"method": "r²SCAN+rVV10", "program": "dft", "energy_above_hull_meV_per_atom": 15, "magnetic_order": "ferromagnetic", "kind_of_order_is_decided_in_this_method": false}, "notes_on_the_results": {"notes": ["Every transition is moved up by 2.09 eV, which makes the least direct gap 3.41 eV, as in HSE06. That is also its band gap.", "The transition across r²SCAN+rVV10's least direct gap, at the zone-boundary point k = (0, 0, 0.5), is forbidden or nearly so: its Kane energy 2|p|²/m is under 0.01 eV. No transition at that point up to 3.0 eV higher has a mean Kane energy of 1 eV.", "Direct absorption that is under 1 per μm, but can still matter in a thick piece, begins at the least direct gap of 3.41 eV.", "Some polarisation reaches 1 per μm at 4.60 eV, and at 4.79 eV all of them do, a spread of 0.19 eV. The first polarisation lies nearly perpendicular to the bc plane and the last at 25° from c, 72° apart.", "Up to 10 eV, the mean ε₂, smoothed by 0.1 eV, has peaks of 0.49 at 4.9 eV, 2.0 at 7.2 eV and 4.6 at 8.9 eV.", "The shift exceeds the gap that it corrects, so the strength of the absorption near the edge is uncertain. Where that absorption is strong, the index is uncertain too, even at long wavelengths. In a magnet one shift for all transitions is crude, and those within an ion's own shell, which colour many such crystals, are missing. With Pa, spin–orbit coupling could lower the edge by anything from almost nothing to about 1.2 eV, and no value from this spectrum is corrected for that. If p, d or f levels of Pa form a band edge, spin–orbit coupling mixes them, which can brighten a weak or forbidden transition, though not one that parity forbids, and can shrink the spread between polarisations. r²SCAN+rVV10 misplaces the f levels of Pa, so the transitions from or to them are unreliable.", "The remaining notes are on the crystal's structure and ground state.", "The crystal lies 15 meV per atom above another structure of this formula, one from Alexandria in space group P2_1/c.", "The ground state's moments on protactinium are the spins alone, without the orbital moments that spin–orbit coupling brings. The real moments on protactinium, and their order, may be quite different, or they may vanish.", "The magnetic order is undecided, since the lowest states are too close to rank with confidence. The spins lie 7.2 Å or more apart and hardly couple, so they would be paramagnetic at all but the lowest temperatures."]}, "run_times": {"this_property": ["HSE06 single point with band energies, 2 runs (9 atoms, 3×3×3 k-mesh, bands at 5 k-points, spin-polarised): 1.8 to 2.8 min each on 16 vCPUs (Intel Xeon).", "PBEsol+U single point, 2 runs (9 atoms, 2×2×2 k-mesh, spin-polarised): 6 to 14 s each on 4 vCPUs (Intel Xeon).", "PBEsol+U search for the lowest filling of the orbitals (9 atoms, 2×2×2 k-mesh, spin-polarised, light settings): 8 s on 4 vCPUs (Intel Xeon).", "r²SCAN+rVV10 single point with independent-particle optics, 2 runs (9 atoms, 144 k-points, spin-polarised): 23 s (1 k-point for the optics, 27 empty bands) and 3.5 min (60 empty bands, k·p interpolation between the k-points) on 16 vCPUs.", "Together these used 2.3 vCPU-hours."]}}